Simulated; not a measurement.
{"reaction": "[Ag(H₂O)₄]⁺ + C₂H₇NO ⇌ [Ag(C₂H₇NO)(H₂O)]⁺ + 3 H₂O", "what": "Binding of C₂H₇NO, to give Ag(I) with 1 × ethanolamine, at a net charge of +1", "ligand": {"name": "ethanolamine", "as_a_neutral_molecule": "C₂H₇NO", "SMILES_without_its_movable_protons,_and_with_its_donors_numbered": "[NH2:1]CC[O-:2]"}, "about": "An equilibrium in water at 25 °C and infinite dilution, of the sort that decides what wet etches, cleans and polishes dissolve and keep in solution. A complex here has one central atom, and is given in its lowest form found, with whatever number of bound waters that has. Ions and ligands are crossed to fill series, so many of these species would really precipitate, polymerise or react further, or form too slowly to be seen, and none of that is considered.", "series": ["Binding of C₂H₇NO, to give M(I) with 1 × ethanolamine, at a net charge of +1", "Binding of L, with a charge of 0, to give Ag(I) with 1 × L, at a net charge of +1", "Binding of C₂H₇NO, to give Ag(I) with n × ethanolamine, at a net charge of +1"], "method": {"solvent": "There are two models of the water, both inside a continuum. The fuller one gives each solute 12 explicit outer waters, beyond any that are bound to its centre. The other has no outer waters. The continuum has no hydrogen bonds, and hydrates small or highly charged ions too weakly, so without outer waters a reaction that neutralises charge is often too favourable by many powers of ten.", "structures": "The learned potential OrbMol-v2, with a cheap continuum and corrections from DFT, searched the number of bound waters, the donors, the protons' places, the shape and the conformation. The lowest forms were then relaxed in B3LYP-D4 by PySCF, in C-PCM water with SMD's radii, with def2-SVP on H to F, def2-TZVP on heavier atoms (less the main groups' f functions), and diffuse functions on N, chalcogens and halogens. They were ranked by their free energy in ωB97M-V, the main method, less 8 kJ/mol for each bound water, which is our estimate of its gain from outer waters. The lowest was given outer waters, as were any close second and any likely form with one or two more bound waters, which may last only among outer ones. The lowest of those was then taken, by that method and the potential's vibrations, or by DFT's own where those were in doubt. It's used in every method. The model with no outer waters uses the form from which that cluster was begun, which needn't be its own lowest. Except under its clusters, a species is described below as it is with no outer waters.", "outer_waters": "The learned potential searched about 250 arrangements of the outer waters on that form, and B3LYP-D4 relaxed the whole of the likeliest cluster in which the solute keeps its protons and ligands. Its vibrations are from one-sided differences of DFT's forces, less the potential's estimate of their anharmonic error. A solute X has the chemical potential of X(H₂O)₁₂, less that of (H₂O)₁₂ at a twelfth of the liquid's concentration. One minimum so stands for the liquid's many arrangements. Bound waters may come off as it relaxes, which leaves more than 12 outer ones, and those further ones are subtracted at water's own chemical potential. The solute's conformation isn't searched again among the waters, so it may keep an inner hydrogen bond that they would really open. A free ligand, or an ion with only water's ligands, usually has the mean of two or three independent searches. Any CCSD(T) value with outer waters is ωB97M-V's, plus what CCSD(T) changes in the reaction without them, in which each proton is for this counted as H₃O⁺ less H₂O. There is none if a species has another form among the waters.", "free_energies": "All methods share the terms for nuclear motion: a rigid rotor with B3LYP-D4's unscaled harmonic vibrations, from differences of its forces, with Grimme's free-rotor entropy for modes under about 100 cm⁻¹. Small imaginary wavenumbers, which waters' nearly free turns often give, count as real. The terms include the spin's multiplicity and the symmetry number, which for a complex and its clusters is that of its donors on the nearest ideal polyhedron, halved if it's chiral and its ligand isn't. A linear complex has the whole molecule's, if that is larger. Other forms, conformers and orbital degeneracy aren't counted. Solutes are at 1 mol/L, and water is the pure liquid.", "energies": "Final energies are single points by PySCF, in the def2-TZVPD basis with density fitting, in SMD's continuum of water at 25 °C, with SMD18's radii for Br and I and at least 2 Å for each metal. Elements past Kr have def2's scalar-relativistic core potentials, and there is no other relativity, no spin–orbit coupling and no counterpoise correction. The second continuum is C-PCM, with 1.2 times the van der Waals radii (1.32 Å for H, and at least 2.4 Å for metals) and no surface tensions. The values in a vacuum are on the same structures. There most ions with two or more negative charges don't bind their last electrons, which only the basis holds in. CCSD(T) is a composite estimate of its basis limit in a vacuum, with ωB97M-V's solvation energy added: Hartree–Fock in quadruple zeta, MP2's correlation extrapolated from triple and quadruple zeta (both by PySCF), and Psi4's DLPNO-CCSD(T) less its local MP2 in triple zeta, with its normal cut-offs, but for a tight one on pairs and looser ones on triples. The bases are jun-cc-pV(n+d)Z for H, B to F and Al to Cl, cc-pwCVnZ for the d block, and aug-cc-pwCVnZ less its highest diffuse shell for the heavier p block, with core potentials from Cu on. The d block's outer cores and the heavier p block's d shells are correlated, and other cores are frozen. On 14 small reactions of ours, the local approximation was 0.014 eV (0.6% of their mean size) from canonical CCSD(T) on average, and at most 0.04 eV (3%), and bound every complex a little too weakly.", "water": "With outer waters, a water molecule's chemical potential is the step from (H₂O)₁₂ to (H₂O)₁₃, by the means of about 16 searches of each. Without them, it's that of one molecule in the continuum, at 55.34 mol/L.", "properties": "Charges, spins and Wiberg's bond orders are of ωB97M-V's orbitals in SMD, in intrinsic atomic orbitals that are built on the free atoms' Hartree–Fock orbitals. The frontier levels are that calculation's too, where the lowest empty one is often a diffuse state, and the dipole is about the centre of mass.", "tests": "Of 464 species that were searched again with twice the starts, 13 came out over 14 kJ/mol lower with outer waters, which is 2.5 powers of ten in a constant, and 13 as much higher. The largest fall was 25 kJ/mol. Of 925 searches of outer waters on ions that had several, 1 ended over 25 kJ/mol above their middle one, or the lower of two. Such a stray is left out, but wouldn't be noticed in a complex with a ligand, which nearly always has only one. In 189 reactions with no outer waters, ωB97M-V/def2-QZVPPD was 2.9 kJ/mol from the main method on average (4.2% of their free energies' mean size). In 189 reactions with no outer waters, ωB97M-V by Psi4 was 0.9 kJ/mol from the main method on average (1.3% of their free energies' mean size).", "runs": "The runs below include those on rival forms, whose warnings needn't apply to the forms that are used."}, "doubts": ["Some of these results are doubtful; see the notes after them."], "results": [{"model": "with 12 outer waters", "equation": "[Ag(H₂O)₄]⁺ + C₂H₇NO ⇌ [Ag(C₂H₇NO)(H₂O)]⁺ + 3 H₂O", "known_error": "Against 553 binding constants that were measured, or follow from measured constants, ωB97M-V's values with 12 outer waters were 2.5 powers of ten off on average (50% of their mean size), with a mean error of +1.8. The other methods' average misses were: PBE0-D3(BJ) 3.3, r²SCAN-D4 2.9, CCSD(T) 2.5 (on 131). Between like-charged cases that differ only in the ion or the ligand, the 2741 changes were off by 67% of their measured mean size, and 92% of the 1754 of a power of ten or more had the right sign. Within one oxidation state, the 2708 changes were off by 67% of their measured mean size, and 92% of the 1736 of a power of ten or more had the right sign. The check of ωB97M-V, whose marks were 2 powers of ten, 50% and 85%, was missed. For the 172 with a ligand that we class, like this one, as binding by two donors, the mean error was +2.3, with a standard deviation of 1.8. For the 8 with this case's charges, the mean error was +0.3, with a standard deviation of 1.5. For the 23 with this ion, the mean error was +0.3, with a standard deviation of 2.7. Too few have this ligand to give an error for those.", "scatter": "Independent searches of one solute's outer waters scatter by about 6 kJ/mol, which here is a standard deviation of about 1.4 in the value.", "log₁₀ K of binding": {"ωB97M-V": 2.7, "PBE0-D3(BJ)": 4.2, "r²SCAN-D4": 3.9}, "agreement": "The 3 methods agree in sign, and span 1.5, or 56% of ωB97M-V's value. They share the structures and the model of the water, whose errors aren't in that spread."}, {"model": "with no outer waters", "equation": "[Ag(H₂O)₅]⁺ + C₂H₇NO ⇌ [Ag(C₂H₇NO)(H₂O)]⁺ + 4 H₂O", "known_error": "Against 553 binding constants that were measured, or follow from measured constants, ωB97M-V's values with no outer waters were 9.3 powers of ten off on average (185% of their mean size), with a mean error of +9.3. The other methods' average misses were: PBE0-D3(BJ) 10.0, r²SCAN-D4 10.1, LC-ωPBE-D3(BJ) 10.4, CCSD(T) 9.1 (on 188). Between like-charged cases that differ only in the ion or the ligand, the 2741 changes were off by 121% of their measured mean size, and 93% of the 1754 of a power of ten or more had the right sign. Within one oxidation state, the 2708 changes were off by 120% of their measured mean size, and 93% of the 1736 of a power of ten or more had the right sign. The check of ωB97M-V, whose marks were 2 powers of ten, 50% and 85%, was missed. For the 172 with a ligand that we class, like this one, as binding by two donors, the mean error was +9.8, with a standard deviation of 4.6. For the 8 with this case's charges, the mean error was +3.2, with a standard deviation of 1.3. For the 23 with this ion, the mean error was +4.9, with a standard deviation of 3.1. Too few have this ligand to give an error for those.", "log₁₀ K of binding": {"ωB97M-V": 7.7, "PBE0-D3(BJ)": 9.4, "r²SCAN-D4": 8.3, "LC-ωPBE-D3(BJ)": 10.1, "CCSD(T)": 10.3}, "agreement": "The 5 methods agree in sign, and span 2.6, or 34% of ωB97M-V's value. They share the structures and the model of the water, whose errors aren't in that spread.", "in_another_continuum": {"ωB97M-V in C-PCM": 6.6}}], "free_energy's_parts_kJ_per_mol": {"ωB97M-V energy in a vacuum": 35.4, "ωB97M-V SMD solvation": -42.5, "B3LYP-D4 nuclear motion, with spin and symmetry": -37.0, "total with no outer waters": -44.2, "ωB97M-V change to the model with outer waters": 28.8, "total with 12 outer waters": -15.4}, "species": [{"species": "[Ag(H₂O)₅]⁺", "spin": "singlet", "coordination_number": 5, "shape": "trigonal bipyramidal", "bonds_to_the_centre": [{"donor": "H₂O", "B3LYP-D4_lengths_Å": [2.478, 2.481, 2.489, 2.504, 2.505], "ωB97M-V_bond_orders": [0.09, 0.09, 0.09, 0.09, 0.09]}], "ωB97M-V_charges_e": {"Ag": 0.76, "H₂O, on average": 0.05}, "most_positive_proton": {"on": "O", "ωB97M-V_charge_e": 0.422, "B3LYP-D4_bond_length_Å": 0.97}, "ωB97M-V_levels_eV": {"highest filled": -9.679, "lowest empty": 0.232}, "ωB97M-V_dipole_D": 1.98, "ωB97M-V_SMD_solvation_energy_kJ_per_mol": -294.4, "CCSD_T1_diagnostic": 0.0101, "B3LYP-D4_zero_point_energy_kJ_per_mol": 302.8, "B3LYP-D4_symmetric_stretch_of_the_bonds_to_the_centre_cm⁻¹": 212, "symmetry_number": 6, "searched": {"relaxations by the learned potential": 264, "constitutions ranked by DFT": 9, "forms that DFT began to relax": 9}, "other_forms": [{"form": "[Ag(H₂O)₄]⁺", "spin": "singlet", "shape": "tetrahedral", "donors": {"H₂O": 4}, "free_energy_above_it_with_no_outer_waters_kJ_per_mol": {"ωB97M-V": -2.3, "PBE0-D3(BJ)": -3.1, "r²SCAN-D4": 1.9, "LC-ωPBE-D3(BJ)": -5.5}}, {"form": "[Ag(H₂O)₃]⁺", "spin": "singlet", "shape": "trigonal planar", "donors": {"H₂O": 3}, "free_energy_above_it_with_no_outer_waters_kJ_per_mol": {"ωB97M-V": -5.5, "PBE0-D3(BJ)": -7.2, "r²SCAN-D4": 1.0, "LC-ωPBE-D3(BJ)": -11.2}}, {"form": "[Ag(H₂O)₂]⁺", "spin": "singlet", "shape": "linear", "donors": {"H₂O": 2}, "free_energy_above_it_with_no_outer_waters_kJ_per_mol": {"ωB97M-V": -3.4, "PBE0-D3(BJ)": -7.4, "r²SCAN-D4": 3.2, "LC-ωPBE-D3(BJ)": -12.3}}], "forms_compared_with_outer_waters": {"about": "Each is from its own search, and as DFT left it. Their free energies are by ωB97M-V and the learned potential's vibrations, and are unsure by about 10 kJ/mol. ", "forms": [{"form": "[Ag(H₂O)₄]⁺", "spin": "singlet", "shape": "tetrahedral", "donors": {"H₂O": 4}, "free_energy_kJ_per_mol": 0}, {"form": "[Ag(H₂O)₃]⁺", "spin": "singlet", "shape": "T-shaped", "donors": {"H₂O": 3}, "free_energy_kJ_per_mol": 24}]}, "its_clusters_with_outer_waters": [{"its_form_in_this_cluster": {"form": "[Ag(H₂O)₄]⁺", "spin": "singlet", "shape": "tetrahedral", "donors": {"H₂O": 4}}, "hydrogen_bonds_given_to_the_outer_waters": 8, "hydrogen_bonds_taken_from_them": 4, "ωB97M-V_charge_on_them_e": 0.33, "B3LYP-D4_bonds_to_the_centre_Å": {"H₂O": [2.318, 2.388, 2.488, 2.581]}, "ωB97M-V_chemical_potential_less_that_with_no_outer_waters_kJ_per_mol": -4.4}, {"hydrogen_bonds_given_to_the_outer_waters": 10, "hydrogen_bonds_taken_from_them": 5, "ωB97M-V_charge_on_them_e": 0.33, "B3LYP-D4_bonds_to_the_centre_Å": {"H₂O": [2.447, 2.479, 2.513, 2.534, 2.548]}, "ωB97M-V_chemical_potential_less_that_with_no_outer_waters_kJ_per_mol": -2.5}]}, {"species": "C₂H₇NO", "spin": "singlet", "the_ligands'_movable_protons_are_on": {"alcohol O": 1}, "most_positive_proton": {"on": "O", "ωB97M-V_charge_e": 0.397, "B3LYP-D4_bond_length_Å": 0.97}, "ωB97M-V_most_negative_donor's_charge_e": -0.72, "ωB97M-V_levels_eV": {"highest filled": -9.259, "lowest empty": 1.244}, "ωB97M-V_dipole_D": 1.69, "ωB97M-V_SMD_solvation_energy_kJ_per_mol": -39.8, "CCSD_T1_diagnostic": 0.0097, "B3LYP-D4_zero_point_energy_kJ_per_mol": 255.5, "symmetry_number": 1, "searched": {"relaxations by the learned potential": 132, "constitutions ranked by DFT": 2, "forms that DFT began to relax": 4}, "its_clusters_with_outer_waters": [{"hydrogen_bonds_given_to_the_outer_waters": 1, "hydrogen_bonds_taken_from_them": 3, "ωB97M-V_charge_on_them_e": -0.17, "ωB97M-V_chemical_potential_less_that_with_no_outer_waters_kJ_per_mol": 5.1}, {"hydrogen_bonds_given_to_the_outer_waters": 2, "hydrogen_bonds_taken_from_them": 3, "ωB97M-V_charge_on_them_e": -0.16, "ωB97M-V_chemical_potential_less_that_with_no_outer_waters_kJ_per_mol": 7.3}, {"hydrogen_bonds_given_to_the_outer_waters": 1, "hydrogen_bonds_taken_from_them": 2, "ωB97M-V_charge_on_them_e": -0.12, "ωB97M-V_chemical_potential_less_that_with_no_outer_waters_kJ_per_mol": 11.8}]}, {"species": "[Ag(C₂H₇NO)(H₂O)]⁺", "spin": "singlet", "coordination_number": 3, "shape": "distorted T-shaped", "opposite_each_other": ["H₂O and amine N of C₂H₇NO"], "bonds_to_the_centre": [{"donor": "amine N of C₂H₇NO", "B3LYP-D4_lengths_Å": [2.171], "ωB97M-V_bond_orders": [0.28]}, {"donor": "alcohol OH of C₂H₇NO", "B3LYP-D4_lengths_Å": [2.736], "ωB97M-V_bond_orders": [0.04]}, {"donor": "H₂O", "B3LYP-D4_lengths_Å": [2.201], "ωB97M-V_bond_orders": [0.17]}], "ωB97M-V_charges_e": {"Ag": 0.71, "C₂H₇NO": 0.19, "H₂O": 0.1}, "the_ligands'_movable_protons_are_on": {"alcohol O, bound to the centre": 1}, "most_positive_proton": {"on": "O", "ωB97M-V_charge_e": 0.437, "B3LYP-D4_bond_length_Å": 0.972}, "ωB97M-V_levels_eV": {"highest filled": -9.568, "lowest empty": 0.45}, "ωB97M-V_dipole_D": 1.2, "ωB97M-V_SMD_solvation_energy_kJ_per_mol": -253.5, "CCSD_T1_diagnostic": 0.0113, "B3LYP-D4_zero_point_energy_kJ_per_mol": 326.1, "symmetry_number": 1, "searched": {"relaxations by the learned potential": 352, "constitutions ranked by DFT": 32, "forms that DFT began to relax": 13}, "other_forms": [{"form": "[Ag(C₂H₇NO)(H₂O)₂]⁺", "spin": "singlet", "shape": "T-shaped", "donors": {"amine N of C₂H₇NO": 1, "H₂O": 2}, "the_ligands'_movable_protons_are_on": {"alcohol O": 1}, "free_energy_above_it_with_no_outer_waters_kJ_per_mol": {"ωB97M-V": 9.5, "PBE0-D3(BJ)": 7.6, "r²SCAN-D4": 6.0, "LC-ωPBE-D3(BJ)": 11.5}}, {"form": "[Ag(C₂H₇NO)(H₂O)]⁺", "spin": "singlet", "shape": "linear", "donors": {"amine N of C₂H₇NO": 1, "H₂O": 1}, "the_ligands'_movable_protons_are_on": {"alcohol O": 1}, "free_energy_above_it_with_no_outer_waters_kJ_per_mol": {"ωB97M-V": 3.1, "PBE0-D3(BJ)": 0.8, "r²SCAN-D4": 2.5, "LC-ωPBE-D3(BJ)": 2.0}}], "B3LYP-D4_harmonic_wavenumbers_cm⁻¹": "22 60 65 94 110 198 240 298 328 410 448 479 568 613 872 888 1008 1030 1075 1110 1168 1239 1292 1328 1394 1440 1452 1470 1578 1585 3024 3052 3078 3115 3480 3546 3744 3799 3817", "B3LYP-D4_atoms_Å": "Ag 0.000 0.000 0.000; N -0.045 -2.136 -0.389; C 0.640 -2.954 0.639; C 0.190 -2.599 2.043; O 0.607 -1.266 2.348; H -1.024 -2.427 -0.467; H 0.372 -2.313 -1.306; H 1.723 -2.785 0.543; H 0.447 -4.026 0.469; H -0.908 -2.683 2.123; H 0.642 -3.316 2.751; O -0.050 2.188 0.241; H 0.097 2.668 -0.591; H 0.141 -0.958 3.140; H 0.638 2.510 0.847", "forms_compared_with_outer_waters": {"about": "Each is from its own search, and as DFT left it. Their free energies are by ωB97M-V and the learned potential's vibrations, and are unsure by about 10 kJ/mol. ", "forms": [{"form": "[Ag(C₂H₇NO)(H₂O)]⁺", "spin": "singlet", "shape": "linear", "donors": {"amine N of C₂H₇NO": 1, "H₂O": 1}, "the_ligands'_movable_protons_are_on": {"alcohol O": 1}, "free_energy_kJ_per_mol": 0}, {"form": "[Ag(C₂H₇NO)(H₂O)₂]⁺", "spin": "singlet", "shape": "T-shaped", "donors": {"amine N of C₂H₇NO": 1, "H₂O": 2}, "the_ligands'_movable_protons_are_on": {"alcohol O": 1}, "free_energy_kJ_per_mol": 15}]}, "its_clusters_with_outer_waters": [{"its_form_in_this_cluster": {"form": "[Ag(C₂H₇NO)(H₂O)]⁺", "spin": "singlet", "shape": "linear", "donors": {"amine N of C₂H₇NO": 1, "H₂O": 1}, "the_ligands'_movable_protons_are_on": {"alcohol O": 1}}, "hydrogen_bonds_given_to_the_outer_waters": 5, "hydrogen_bonds_taken_from_them": 2, "ωB97M-V_charge_on_them_e": 0.21, "B3LYP-D4_bonds_to_the_centre_Å": {"amine N of C₂H₇NO": [2.144], "H₂O": [2.18]}, "ωB97M-V_chemical_potential_less_that_with_no_outer_waters_kJ_per_mol": -2.8}], "the_first_cluster's_B3LYP-D4_atoms_Å": "Ag 0.000 0.000 0.000; N -0.610 -1.964 -0.605; C 0.048 -3.153 -0.029; C 0.050 -3.174 1.493; O 0.950 -2.225 2.061; H -1.627 -2.005 -0.463; H -0.459 -1.956 -1.619; H 1.086 -3.188 -0.394; H -0.458 -4.069 -0.380; H -0.969 -3.001 1.878; H 0.363 -4.180 1.817; O 0.552 2.051 0.495; H 0.839 2.484 -0.360; H 0.461 -1.475 2.485; H 1.351 1.987 1.088; O -0.174 -0.096 3.274; H 0.371 0.658 3.001; H -1.099 0.142 3.009; O -3.574 -1.335 -0.465; H -3.360 -0.442 -0.823; H -4.083 -1.767 -1.166; O 0.637 -1.167 -3.239; H 1.482 -1.028 -2.739; H 0.905 -1.422 -4.134; O -0.636 1.294 -3.118; H -1.414 1.208 -2.522; H -0.223 0.400 -3.162; O 1.130 2.962 -1.930; H 0.477 2.384 -2.412; H 0.858 3.873 -2.118; O 2.928 -0.675 -1.829; H 2.940 -0.798 -0.845; H 3.673 -1.201 -2.155; O 3.027 -0.935 0.894; H 2.296 -1.486 1.273; H 3.870 -1.378 1.153; O -2.862 1.195 -1.413; H -2.648 1.768 -0.636; H -3.607 1.630 -1.855; O 2.731 1.559 1.952; H 2.880 0.631 1.630; H 2.618 1.485 2.911; O -2.107 2.614 0.816; H -2.360 3.537 0.971; H -1.121 2.591 0.803; O -2.716 0.529 2.507; H -2.592 1.328 1.942; H -3.260 0.827 3.252; O 5.445 -2.100 1.552; H 5.711 -1.916 2.467; H 5.429 -3.069 1.496"}], "notes_on_the_results": {"doubts": ["[Ag(H₂O)₅]⁺: It has an imaginary wavenumber of 127i cm⁻¹, which was counted as real, so it may not be a minimum."]}, "run_times": ["a search by a learned potential (OrbMol-v2, with a cheap continuum), with single points by B3LYP-D4 in C-PCM water in PySCF, 3 runs (3 to 13 atoms): 18 to 96 s each on 8 vCPUs (AMD EPYC).", "relaxation of the likeliest forms by B3LYP-D4 in C-PCM water, in PySCF, 3 runs (3 to 13 atoms): 17 to 245 s each on 4 vCPUs (AMD EPYC, Intel Xeon).", "a search by a learned potential (OrbMol-v2, with a cheap continuum), with single points and forces by B3LYP-D4 in C-PCM water in PySCF, 3 runs (16 to 21 atoms): 85 to 397 s each on 8 vCPUs (AMD EPYC, Intel Xeon).", "relaxation of the likeliest forms by B3LYP-D4 in C-PCM water, in PySCF, 4 runs (16 to 21 atoms): 109 to 550 s each on 8 vCPUs (AMD EPYC, Intel Xeon).", "vibrations by B3LYP-D4 in C-PCM water, in PySCF, 5 runs (3 to 13 atoms): 5 to 359 s each on 4 vCPUs (AMD EPYC, Intel Xeon).", "def2-TZVPD single points in PySCF, in four functionals in SMD water, and in ωB97M-V also in C-PCM and a vacuum, 13 runs (3 to 18 atoms): 11 to 262 s each on 4 vCPUs (AMD EPYC, Intel Xeon).", "vibrations by B3LYP-D4 in C-PCM water, in PySCF, 4 runs (15 to 18 atoms): 102 to 253 s each on 16 vCPUs (AMD EPYC, Intel Xeon).", "a search of outer waters by a learned potential (OrbMol-v2, with a cheap continuum), 10 runs (46 to 57 atoms): 526 to 977 s each on 32 vCPUs (AMD EPYC, Intel Xeon).", "relaxation with outer waters by B3LYP-D4 in C-PCM water, in PySCF, 10 runs (46 to 57 atoms): 470 to 1,160 s each on 16 vCPUs (AMD EPYC, Intel Xeon).", "def2-TZVPD single points in PySCF, in three functionals in SMD water, 10 runs (46 to 57 atoms): 525 to 1,316 s each on 16 vCPUs (AMD EPYC, Intel Xeon).", "vibrations with outer waters by B3LYP-D4 in C-PCM water, in PySCF, 9 runs (47 to 52 atoms): 1,184 to 1,834 s each on 32 vCPUs (AMD EPYC, Intel Xeon).", "a search for forms with more bound waters by a learned potential (OrbMol-v2, with a cheap continuum), with single points by B3LYP-D4 in C-PCM water in PySCF (21 atoms): 49 s on 8 vCPUs (AMD EPYC)."]}